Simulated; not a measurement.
{"formula": "BiInTeS2", "space_group": "P2_1/m", "property": "point defect", "of": {"defect": "Sn on Bi's site"}, "method": {"name": "r²SCAN+rVV10 supercell at one k-point, searched from several starting structures in PBEsol, corrected for its size, and set against HSE06's band edges", "program": "VASP 6.6.1, with our DFT code for the band edges and the permittivity, and pydefect 0.10.1 for the correction"}, "notes": ["Charges from +1 to −1 were calculated, in a supercell of 50 atoms whose images lie 11.0 Å apart. There, at one mean-value k-point, away from Γ, VASP relaxed nine defect structures with PBEsol, and then, with r²SCAN+rVV10, the best at each charge that the defect held. A relaxation stops, often at its first step in the second functional, once it is predicted to gain under 4 meV more in the first or 8 meV in the second, and that gain is counted. One that runs out of steps may have up to 50 meV left. The size correction (after Kumagai and Oba) uses a static permittivity of 20 to 109 by axis.", "Only the nearest neighbours are listed, so longer bonds may be left out.", "The remaining notes are on the crystal's structure and ground state.", "With spin–orbit coupling a gap in r²SCAN+rVV10 is usually too narrow, so it needn't be nearer the real one than the gap without."], "caution": "Some of these results are doubtful; see the notes after them.", "structure": {"cell": {"a": 6.748, "b": 5.321, "c": 7.947, "beta": 96.66}, "sites": [["Bi", "2e", 0.2416, 0.25, 0.4084], ["In", "2e", 0.1172, 0.25, 0.8619], ["Te", "2e", 0.4946, 0.25, 0.7628], ["S", "2e", 0.9015, 0.25, 0.5711], ["S", "2e", 0.9453, 0.25, 0.1215]], "relaxed_in": "r²SCAN+rVV10", "starting_structure": "a calculated one from the Alexandria database"}, "values": {"host_band_gap_eV": 1.61, "stable_charges": [1, -1], "further_charges_may_be_stable": true, "transition_levels": [{"charges": "+1/-1", "above_valence_band_eV": 0.69, "below_conduction_band_eV": 0.92}], "formation_energy_with_fermi_level_at_valence_band_top_eV": {"+1": -0.22, "0": 0.48, "-1": 1.16}, "formation_energy_with_fermi_level_in_mid_gap_eV": 0.36, "growth_for_these_energies": {"favours_the_defect": "most", "chemical_potentials_from_elements_at_0_K_eV": {"Sn": -0.52, "Bi": -0.41}, "in_equilibrium_with": ["the phases into which the crystal would decompose, in its place", "solid Bi₂Te₂S from the Materials Project", "solid Bi₂Te₃ from the Materials Project", "solid Sn₂S₃ from the Materials Project"]}, "capture_of_a_carrier": {"charge_before": 0, "captures": "electron", "zero_phonon_line_eV": 0.93, "relaxation_energy_eV": 0.31, "mean_phonon_energy_meV": 21, "huang_rhys_factor": 14.6, "classical_barrier_to_nonradiative_capture_eV": 0.32, "emission_peak_if_radiative_eV": 0.62, "emission_width_at_300_K_eV": 0.3}}, "ground_state": {"method": "r²SCAN+rVV10", "program": "our DFT code", "energy_above_hull_meV_per_atom": 110, "magnetic_order": "none"}, "notes_on_the_results": {"notes": ["Aligned by the mean electrostatic potential, HSE06's valence-band top lies 0.21 eV below r²SCAN+rVV10's, and its conduction-band bottom 0.12 eV above r²SCAN+rVV10's, whose gap is 1.27 eV with the supercell's settings. These values leave out spin–orbit coupling, which narrows the ground state's gap by 0.12 eV. Unless it is said below, a deep level stays put while those edges move, so its depth changes by that edge's shift.", "The level (+1/−1) takes more than one electron at once, but there the charge 0 lies 0.01 eV higher, so near that a negative U isn't shown.", "At a charge of −1, it has 4 S at 2.79 to 2.88 Å and 3 Te at 3.25 to 3.55 Å, where Bi had 4 S at 2.76 to 2.85 Å and 3 Te at 3.12 to 3.56 Å. At a charge of +1, it has 4 S at 2.46 to 2.62 Å and 1 Te at 2.85 Å, where Bi had 4 S at 2.76 to 2.85 Å and 3 Te at 3.12 to 3.56 Å (of which 2 Te are now 4.14 Å away), and lies 0.7 Å off the site.", "These energies put the crystal 110 meV per atom above its competing phases of other formulas, so it is taken as level with them, which narrows the chemical potentials' range or fixes them.", "At a charge of 0 the defect can capture an electron from the conduction-band bottom, which frees 0.93 eV. The atoms then move, by 3.7 amu^½ Å in mass-weighted distance, and give 0.31 eV to phonons, so the emission peaks at 0.62 eV. Of that relaxation, 0.11 eV is the correction for the cell's size, mostly for the ions' polarisation beyond it. The motion and its forces are only those within the cell. By the forces that set off that motion, the phonons' mean energy is 21 meV, and so the Huang–Rhys factor is 15. That makes the band 0.19 eV wide at half its height in the cold, and 0.30 eV at 300 K. The two states' parabolas cross 0.32 eV up, which is the classical barrier to capture without light. Any error in HSE06's gap passes into these energies. This capture is at the level (0/−1), 0.68 eV above the valence-band top and 0.93 eV below the conduction-band bottom. That isn't among the levels above, since the state at a charge of 0 misses being stable by 0.01 eV where it comes nearest. In that state, with one unpaired electron and 67% of the atoms' spin on one Te, one Sn and one S, it has 4 S at 2.67 to 2.84 Å and 3 Te at 3.08 to 3.61 Å, where Bi had 4 S at 2.76 to 2.85 Å and 3 Te at 3.12 to 3.56 Å. Stiff modes rule the phonons' mean energy, so the Huang–Rhys factor is a lower bound. In our tests in GaN, this method's emission peaks were 0.15 to 0.9 eV too low.", "With the Fermi level less than 0.22 eV above the valence-band top, or less than 0.45 eV below the conduction-band bottom, its energy is below zero, so it would form until it had pushed the Fermi level back. No growth is in equilibrium with so unstable a crystal. Its own atoms' chemical potentials are on average 0.11 eV higher than those that are used, and one element's may be many times that, which would shift the formation energies, but not the levels.", "The remaining notes are on the crystal's structure and ground state.", "Spin–orbit coupling narrows the gap in r²SCAN+rVV10 little, if at all. In our tests on such compounds of Pb, Bi or Po, that gap was typically 20 to 30% narrower than HSE06's, which may itself be too wide."], "on_the_method": {"known_error": "Twenty donors' levels were 0.15 eV from measured ones on average, but the seven deeper than 0.1 eV were 0.4 off and the worst 1.4; formation energies were 0.5 eV off for Schottky and Frenkel pairs, nearly all in halides, and a like calculation of neutral oxygen vacancies was 0.8 eV off."}}, "run_times": {"this_property": ["Our DFT code, r²SCAN single point, 2 runs (10 atoms): 6 s (36 k-points) and 17 s (150 k-points) on 4 vCPUs (AMD EPYC).", "Our DFT code, r²SCAN single point with band energies (10 atoms, 36 k-points, bands at 97 k-points): 9 s on 16 vCPUs (AMD EPYC).", "Our DFT code, r²SCAN single point with band energies, 4 runs (10 atoms): from 9 s (36 k-points, bands at 10 k-points) to 22 s (36 k-points, bands at 67 k-points) on 4 vCPUs, summing to 55 s.", "Our DFT code, HSE06 single point with band energies (10 atoms, 75 k-points, bands at 9 k-points): 6.4 min on 16 vCPUs (AMD EPYC).", "Our DFT code, r²SCAN DFPT Γ-point phonons, permittivity and Born charges with their ground state (10 atoms, 60 k-points, 280-point k-mesh for the density and further k-points of its own for the field's response): 98 s on 16 vCPUs (AMD EPYC).", "Our DFT code, r²SCAN DFPT Γ-point phonons with their ground state (10 atoms, 210 k-points): 56 s on 16 vCPUs (AMD EPYC).", "pydefect, finite-size charge corrections, 19 runs: 2 to 4 s each on 4 vCPUs (AMD EPYC), summing to 54 s.", "Its runs, timed or not, include those on the perfect crystal, and any on an element, but not those behind its hull of competing phases."]}}